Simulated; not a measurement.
{"formula": "ZrMo2O8", "space_group": "C2/m", "property": "a calculation that gave no result", "of": {"calculation": "a search for hops in a learned potential", "settings": {"ion": "O", "by": "interstitial"}}, "method": {"name": "a search for hops in a learned potential, for the crystal as relaxed in r²SCAN+rVV10", "program": "UPET 0.3.1, and the DFT code"}, "notes": ["The remaining notes are on the crystal's structure and ground state.", "In a wide-gap oxide of Ti, V, Nb, Ta, Mo or W, the gap in r²SCAN+rVV10 is typically 0 to 15% below the measured edge of absorption, by our tests."], "caution": "The crystal's structure or ground state is in some doubt; see the notes after the results.", "structure": {"cell": {"a": 9.713, "b": 6.024, "c": 5.383, "beta": 94.35}, "sites": [["Zr", "2a", 0, 0, 0], ["Mo", "4i", 0.3452, 0, 0.3172], ["O", "4i", 0.1612, 0, 0.284], ["O", "4i", 0.3882, 0, 0.6325], ["O", "8j", 0.107, 0.2446, 0.8243]], "relaxed_in": "r²SCAN+rVV10", "starting_structure": "a calculated one from the Materials Project"}, "ground_state": {"method": "r²SCAN+rVV10", "program": "dft", "energy_above_hull_meV_per_atom": 26, "magnetic_order": "none"}, "notes_on_the_results": {"notes": ["No barrier is given for interstitial O, since the search in the learned potential failed to reach the saddle of a hop that may decide the barrier, and a second search, in PET-OMat, gave no sound path either. So DFT had no sound path to calculate. The search ran in the learned potential PET-MAD, in a supercell of 66 atoms that repeats every 9.7 Å, with the crystal's lattice held. The interstitial and its saddles were then relaxed again in a cell of 264 atoms (15.1 Å), whose energies are given. The potential has no notion of charge. The interstitial can rest in several forms. Form A is at (0.89, 0.32, 0.04), with 1 Mo at 2.02 Å, 1 Zr at 2.17 Å and 1 O at 1.51 Å. Form B, which is 0.18 eV higher, is a pair of O atoms 1.50 Å apart that share one O1 site. Form C, which is 0.25 eV higher, is at (0.36, 0.16, 0.63), with 1 Mo at 1.93 Å and 1 O at 1.48 Å. Form D, which is 0.35 eV higher, is at (0.03, 0.30, 0.80), with 1 Mo at 1.97 Å, 1 Zr at 2.16 Å and 1 O at 1.51 Å. Energies are counted from the interstitial's lowest form. The interstitial's lowest hops are one from form C to form C, in which 2 atoms move together, by 1.02 and 1.02 Å, with its saddle at 0.25 eV; one from form A to form D, in which 2 atoms move together, by 0.85 and 0.83 Å, at 0.37 eV; one from form A to form C, in which 2 atoms move together, by 2.46 and 1.02 Å, at 0.87 eV; one from form A to form A, in which 2 atoms move together, by 3.46 and 0.85 Å, at 1.44 eV in the smaller cell; one from form A to form C, in which 2 atoms move together, by 2.54 and 0.85 Å, at 2.18 eV in the smaller cell. A saddle that is given only for the smaller cell couldn't be followed into the larger. Of 40 candidate hops, 9 were followed to a saddle, and 4 of those proved to be several hops in a row. As the potential relaxes them, without DFT, the hops that it followed to a saddle cross the crystal along b at 1.44 eV, which is at best an upper limit. That figure doesn't count as a value. Halfway along, and roughly relaxed by the potential in the smaller cell, one hop whose saddle wasn't reached lies at 0.45 eV. The search broke down there, so that is no result. Its band had its highest image at 10.06 eV when given up, which is no result either. The search was then repeated with PET-OMat as the potential. As the potential relaxes them, without DFT, the hops that it followed to a saddle cross the crystal along b at 0.76 eV, which fails a check and may be far off. That figure doesn't count as a value. Halfway along, and roughly relaxed by the potential in the smaller cell, one hop whose saddle wasn't reached lies at 0.28 eV. The search broke down there, so that is no result. Its band had its highest image at 10.47 eV when given up, which is no result either. Every barrier, place, length and energy here, but the perfect crystal's, comes from structures that the learned potential relaxed and DFT didn't. Fixed settings of the search for hops, unless a run says otherwise: BFGS relaxes the defect's forms to 0.015 eV/Å or for 150 steps, whichever comes first. Each hop is first relaxed halfway along, in up to 5 of the roomiest ways past the atoms in between. Only hops that may bear on a barrier, and a few more, get a band, by one of those ways. Another way gets one only if its middle lies below that band's top, so a lower way can be missed. A band starts with 5 to 9 images between its ends, and has springs of 1 eV/Å² and the improved tangent. FIRE moves it to 0.3 eV/Å or for 25 steps, and then, with its top image climbing and looser limits for the others, to 0.04 eV/Å or for 80 steps. A band that passes a resting place is split there. A top image that hasn't settled is then moved on its own, by BFGS. A hop is given up if its ends relax to other places, if over 0.12 eV/Å is left on its top image, or if an atom jumps over 2.2 Å between images. In a larger cell BFGS relaxes each form and saddle to 0.01 eV/Å or for 110 steps, with a saddle kept from moving along its band. Any band still running 120 minutes into the search is stopped, and so is any relaxation at 180 minutes. Within one search, any second potential only recalculates the energies, with no atom moved, and its figures aren't given here.", "The remaining notes are on the crystal's structure and ground state.", "The crystal's relaxation moved far from the starting structure.", "The crystal lies 26 meV per atom above another structure of this formula, a measured one (COD 1540280) in space group C2/c."]}, "run_times": {"this_calculation": ["The learned potential PET-MAD, relaxations and nudged elastic bands for an interstitial's hops, then single points of the smaller cell in PET-OMat (67 atoms, at least 9 paths, minima and saddles relaxed again with 265 atoms): 77 min on 16 vCPUs (Intel Xeon).", "The learned potential PET-OMat, relaxations and nudged elastic bands for an interstitial's hops, then single points of the smaller cell in PET-MAD (67 atoms, at least 14 paths, minima and saddles relaxed again with 265 atoms): 1.7 h on 16 vCPUs (AMD EPYC).", "Together these used 48 vCPU-hours."]}}